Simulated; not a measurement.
{"formula": "Ca3PtAu", "space_group": "P2_1/c", "property": "plasma frequency and Fermi velocity", "method": {"name": "r²SCAN", "program": "The DFT code and BoltzTraP2 26.3.1", "known_error": "In our tests on 28 metals, its plasma frequencies missed the measured ones by 13% in the median and were mostly too high, most of all in the magnets Fe and FeSn, at 1.7 and 2.6 times the measured."}, "notes": ["BoltzTraP2 interpolated the bands from 2158 irreducible k-points. The sums over the Fermi surface are at 300 K, without spin–orbit coupling. The plasma frequency is Drude's, unscreened. All electrons are taken to have one mean free path λ, which isn't calculated. Correlations that make electrons heavier are left out."], "values": {"plasma_frequency_eV": 2.46, "rms_fermi_velocity_1e5_m_per_s": 3.57, "resistivity_times_mean_free_path_1e-16_ohm_m2": 30.7, "lowest_plasma_frequency_eV": 2.11, "highest_plasma_frequency_eV": 2.75, "resistivity_times_mean_free_path_along_best_axis_1e-16_ohm_m2": 24.4, "resistivity_times_mean_free_path_along_worst_axis_1e-16_ohm_m2": 41.8}, "structure": {"cell": {"a": 8.876, "b": 7.514, "c": 8.297, "beta": 103.31}, "sites": [["Ca", "4e", 0.0504, -0.0001, 0.2093], ["Ca", "4e", 0.2767, 0.1438, 0.5946], ["Ca", "4e", 0.3538, 0.6902, 0.4765], ["Pt", "4e", 0.0596, 0.6769, 0.0197], ["Au", "4e", 0.4189, 0.0461, 0.2966]], "relaxed_in": "r²SCAN", "starting_structure": "a calculated one from the Alexandria database"}, "ground_state": {"method": "r²SCAN", "program": "dft", "energy_above_hull_meV_per_atom": 36, "magnetic_order": "none"}, "notes_on_the_results": {"notes": ["The plasma frequency is 2.75 eV along b, 2.46 at 4° from c and 2.11 at 4° from the normal to the bc plane, with a root mean square of 2.46. On their own k-mesh, these sums have 0.49 states per eV and atom at the Fermi level.", "The resistivity times λ is 24.4 × 10⁻¹⁶ Ω m² along b, 30.6 at 6° from c and 41.8 at 6° from the normal to the bc plane, with a harmonic mean of 30.7."]}, "run_times": {"this_property": ["r²SCAN single point with band energies, 12 runs (20 atoms, 90 k-points): from 15 s (bands at 48 k-points) to 2.3 min (bands at 719 k-points) on 16 vCPUs, summing to 18 min.", "BoltzTraP2, band interpolation and Boltzmann transport, 5 runs (20 atoms): from 2 s (9 bands, 308 irreducible k-points) to 25 s (9 bands, 2,158 irreducible k-points) on 4 vCPUs (AMD EPYC), summing to 37 s.", "Together these used 4.8 vCPU-hours."]}}